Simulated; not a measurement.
{"material": "amorphous Si₈₀B₂₀ oxynitride with 26% N", "nominal_atomic_percent": {"B": 7.46, "N": 16.3, "O": 46.4, "Si": 29.83}, "how_its_cells_were_made": "The learned potential PET-MAD-S 1.6 cooled 6 melts of about 101 atoms (starting temperature 4300 to 4500 K) at 120 K/ps, with its pressure corrected to DFT's, to 45% of their starting temperature, and then to 300 K in a few ps. VASP, in r²SCAN+rVV10 without spin, then relaxed each glass's atoms and volume at 0 K. Springs kept the hot anions from pairing. So fast a quench leaves more disorder than a real glass has, and the composition may really crystallise or unmix.", "caution": "Some of these results are doubtful; see the notes after them.", "cell": "Number 6 of 6. One cell's values scatter about the glass's.", "atoms_in_the_cell": {"B": 7, "N": 17, "O": 47, "Si": 31}, "structure": {"method": "A learned potential's quench, last relaxed in r²SCAN+rVV10 by our DFT code.", "cubic_cell_side_angstrom": 11.331, "positions_angstrom": {"B": [[3.93, 2.92, 8.42], [2.24, 1.1, 8.18], [5.35, 6.13, 1.01], [3.65, 0.75, 10.21], [6.9, 1.29, 5.98], [7.06, 1.19, 1.66], [10.0, 4.74, 0.31]], "N": [[3.42, 0.92, 0.31], [9.72, 2.87, 8.12], [6.11, 5.23, 1.74], [7.76, 6.87, 3.46], [4.75, 6.97, 0.23], [9.92, 5.63, 7.17], [5.36, 2.87, 8.61], [1.89, 9.96, 1.02], [4.94, 0.35, 9.66], [7.49, 1.18, 8.97], [7.22, 10.15, 10.3], [4.37, 7.38, 8.81], [3.26, 1.89, 7.53], [5.69, 0.94, 6.72], [6.25, 4.67, 4.47], [10.02, 4.65, 1.74], [9.67, 0.04, 8.62]], "O": [[1.32, 0.09, 3.29], [8.68, 3.27, 3.62], [0.79, 6.33, 2.94], [1.01, 0.58, 7.81], [10.02, 5.73, 4.34], [4.53, 3.3, 0.9], [11.3, 3.69, 3.54], [4.26, 7.64, 5.96], [3.79, 11.02, 2.67], [10.26, 1.84, 1.88], [9.16, 0.44, 11.21], [4.77, 5.3, 6.88], [7.37, 8.38, 1.03], [10.15, 5.95, 10.98], [5.13, 7.06, 3.47], [2.25, 8.57, 9.83], [6.26, 0.64, 0.72], [10.59, 10.62, 1.76], [9.82, 3.63, 10.86], [6.83, 3.52, 10.92], [2.4, 6.66, 7.68], [2.25, 5.92, 10.25], [0.36, 8.07, 0.1], [6.76, 2.0, 4.81], [3.32, 0.82, 4.96], [8.15, 3.8, 6.13], [8.2, 1.09, 6.42], [2.81, 2.15, 2.58], [6.84, 2.51, 1.97], [8.1, 0.46, 2.21], [4.68, 9.94, 0.35], [3.58, 5.44, 4.64], [7.71, 4.5, 8.57], [4.37, 3.07, 5.48], [5.5, 5.26, 9.67], [0.33, 7.29, 5.41], [0.42, 8.96, 3.27], [0.59, 4.09, 9.41], [2.5, 0.87, 9.51], [3.16, 3.77, 9.12], [2.11, 3.46, 0.19], [2.6, 7.85, 3.99], [0.4, 10.35, 10.03], [11.3, 1.64, 9.98], [9.26, 8.4, 10.53], [9.74, 7.58, 1.68], [6.9, 7.46, 9.91]], "Si": [[10.51, 6.2, 5.79], [6.42, 4.0, 9.4], [8.84, 1.39, 7.88], [6.38, 5.97, 3.34], [2.71, 7.13, 9.25], [11.31, 0.27, 9.1], [4.03, 6.72, 7.28], [3.46, 10.73, 1.11], [3.89, 7.04, 4.49], [2.02, 4.31, 10.11], [8.22, 7.62, 2.15], [8.92, 4.31, 7.47], [6.09, 3.62, 1.03], [5.85, 1.22, 8.46], [7.49, 3.46, 4.71], [1.26, 9.28, 10.88], [5.79, 10.89, 10.93], [1.02, 7.62, 3.92], [7.66, 8.58, 10.74], [3.15, 2.47, 1.0], [10.23, 7.48, 0.11], [2.81, 0.75, 3.43], [9.53, 0.47, 1.44], [9.98, 3.18, 2.69], [4.17, 1.61, 6.11], [10.67, 3.07, 9.57], [0.74, 10.24, 2.33], [4.77, 4.6, 5.39], [8.4, 0.01, 9.84], [5.4, 6.82, 10.02], [10.94, 5.24, 3.08]]}}, "density": {"method": "The volume that VASP's r²SCAN+rVV10 gave after the learned potential's quench.", "known_error": "It was 4% from the measured density (root mean square) in 45 oxide glasses and dense films.", "caution": "Some of these results are doubtful; see the notes after them.", "g_per_cm3": 2.21, "notes_on_the_results": {"caution": ["In this cell, 8.7% of the volume lies over 2.2 Å from any atom, where another cell of this glass has 2%. Such holes can put the density, the conductivity and the dielectric constants far under a dense film's."]}}, "thermal_conductivity": {"method": "Calculated by the harmonic theory of Allen and Feldman, in r²SCAN+rVV10 without spin, by our plane-wave PAW DFT code. That relaxed the cell's atoms again at its volume, to 0.003 eV/Å, and found its force constants by perturbation theory, at 500 eV and Γ. They were interpolated to 4×4×4 wavevectors, with the long-ranged forces of the Born charges. A mode's diffusivity sums its couplings to the others by the heat flux, and we gave that sum's delta function a Gaussian's standard deviation of 1.7 meV, which is four spacings of the lower half of the modes. The modes have Bose–Einstein statistics, and the structure is frozen at every temperature. Anharmonicity, the long free paths of sound waves, any electrons' heat and a film's interfaces are left out.", "known_error": "It usually reads low, and it failed its check on films. For about 55 bulk oxide glasses at room temperature, it gave a median 0.8 of the measured value, and 0.65 to 1.1 for eight in ten. About a quarter of those were measured as diffusivities, which we multiplied by our own heat capacities. For 19 oxide and nitride films the median was 0.8 too, but that range was 0.5 to 1.6, and it predicted the changes between one laboratory's films no better than assuming none. In–Zn and In–Ga–Zn oxides read 0.45 to 0.75, and no oxide of Hf or Zr could be checked. Other temperatures are nearly unchecked, and the cold values can be much lower still, as Si₃N₄'s was at 100 K.", "at_300_k_w_per_m_k": 0.807, "along_x_y_and_z_at_300_k_w_per_m_k": [0.918, 0.716, 0.786], "by_temperature_w_per_m_k": {"100 K": 0.366, "150 K": 0.531, "200 K": 0.651, "250 K": 0.739, "300 K": 0.807, "400 K": 0.901, "500 K": 0.961, "600 K": 1.0}}, "dielectric_response": {"method": "Perturbation theory in r²SCAN+rVV10 by our DFT code, on a shifted 2×2×2 mesh, with the ions' part from the harmonic modes at Γ. One soft mode can dominate that part in a cell.", "known_error": "These weren't themselves checked against measurements. In 356 oxide cells both constants were a median 2% above those of a method in VASP, whose static constant erred by about 25% against measured oxides. That one was 1.6 to 1.8 times too high for five of nine films with much La or Zr, and only 0.4 to 0.6 of the four highest measured constants, those of Nb₂O₅, SrTa₂O₆, LaLuO₃ and a bismuth borate.", "electronic_dielectric_constant": 2.41, "static_dielectric_constant": 4.11, "mean_born_charges_e": {"B": 1.94, "N": -1.9, "O": -1.65, "Si": 3.1}}, "notes_on_the_results": {"caution": ["In this cell, as last relaxed in r²SCAN+rVV10 by our DFT code, boron has only two neighbours within 2 Å at 1 of 7 sites. The learned potential's fast quench often leaves such atoms, which a real glass needn't have. In r²SCAN+rVV10, cells with them typically have a harmonic mode at 1,800 to 2,100 cm⁻¹, which cells without them lack."]}, "run_times": ["r²SCAN+rVV10 relaxation, perturbation theory with a field and Allen–Feldman sums in our DFT code (102 atoms): 440 s on 16 vCPUs (AMD EPYC)."]}